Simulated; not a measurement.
{"formula": "VMoO5", "space_group": "Cm", "property": "vacancy", "of": {"defect": "V vacancy", "charge": 0}, "method": {"name": "r²SCAN+U (U = 1 eV on V and 2.7 eV on Mo) supercell, relaxed in a fixed cell", "program": "dft", "known_error": ""}, "notes": ["Only the neutral defect was calculated, though in a crystal with a gap a charged one may cost less.", "The remaining notes are on the crystal's structure and ground state.", "r²SCAN+U can choose the wrong magnetic order, or give one to a crystal that really has none.", "A U can give moments to a compound with one d electron that really has none, as it does the metal SrVO₃, and VO₂, whose ions really pair."], "caution": "Some of these results are doubtful; see the notes after them.", "values": {"formation_energy_with_its_atom_put_in_its_element_eV": null, "element_as": null, "change_of_net_moment_muB": null}, "structure": {"cell": {"a": 9.396, "b": 3.748, "c": 6.48, "beta": 131.94}, "sites": [["V", "2a", 0, 0, 0], ["Mo", "2a", 0.1272, 0, 0.675], ["O", "2a", 0.0494, 0, 0.3445], ["O", "2a", 0.2147, 0, 0.1134], ["O", "2a", 0.4149, 0, 0.9339], ["O", "2a", 0.6853, 0, 0.7521], ["O", "2a", 0.916, 0, 0.619]], "relaxed_in": "r²SCAN+U (U = 1 eV on V and 2.7 eV on Mo)", "starting_structure": "a calculated one from the Materials Project"}, "ground_state": {"method": "r²SCAN+U", "program": "dft", "energy_above_hull_meV_per_atom": 64, "magnetic_order": "antiferromagnetic"}, "notes_on_the_results": {"notes": ["Those differ slightly, which adds to the error of any difference between the runs, and can by itself fail a check.", "Its energy isn't settled. With the atom put back, the supercell doesn't return to the crystal's state, but stays 1.73 eV above it. In a supercell of 84 atoms that repeats every 10.4 Å, the calculation gave 5.58 eV for the vacancy, against V's fitted energy. Relaxed again without the vacancy, the supercell stays 1.73 eV above the undistorted crystal, so the vacancy is set against the undistorted one, with only 0.05 eV taken off for that. The cell's net moment changed by 3.00 μB. A lone vacancy's energy in this crystal may be very different, so nothing here counts as a value. A learned potential (PET-OMat) gave DFT its first guess. Five further starting structures for DFT had a new bond or two between the vacancy's anions, or one anion moved into the empty site. Those gave no clearly lower form.", "The remaining notes are on the crystal's structure and ground state.", "The crystal lies 64 meV per atom above another structure of this formula, one from our own calculations in space group P4/n.", "Another structure of this formula, one from the Materials Project in space group P4/n, lies 45 meV per atom below the crystal."]}, "run_times": {"this_property": ["The learned potential PET-OMat, relaxations of a supercell with a vacancy (83 atoms, 1 defect position): 2.5 min on 16 vCPUs (AMD EPYC).", "r²SCAN+U relaxation in a fixed cell, 25 runs (8 k-points, spin-polarised): from 2.2 min (83 atoms, 8 steps) to 18 min (83 atoms, 19 steps) on 16 vCPUs (AMD EPYC), summing to 2.6 h.", "r²SCAN+U single point (14 atoms, 48 k-points, spin-polarised): 16 s on 4 vCPUs (AMD EPYC).", "r²SCAN+U single point, 8 runs (spin-polarised): from 14 s (14 atoms, 108 k-points) to 2.9 min (84 atoms, 18 k-points) on 16 vCPUs (AMD EPYC), summing to 14 min.", "r²SCAN+U relaxation in a fixed cell, with its SCF unconverged (83 atoms, 8 k-points, spin-polarised, 3 steps): 24 min on 16 vCPUs (AMD EPYC).", "r²SCAN+U relaxation in a fixed cell (83 atoms, 8 k-points, spin-polarised, 16 steps): 81 min on 32 vCPUs (AMD EPYC).", "Together these used 96 vCPU-hours.", "Its runs, timed or not, include those on the perfect crystal, but not any shared ones behind its element's energy."]}}